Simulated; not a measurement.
{"formula": "YTaFe2", "space_group": "P4/mmm", "property": "relaxed structure and formation energy", "method": {"name": "r²SCAN", "program": "dft", "known_error": "On magnetic metals in our tests, it missed measured formation enthalpies by 0.08 eV per atom and volumes by 2% on average. Its competing phases and elements may have used any of our builds. Put on one zero, their energies agreed within 0.13 meV per atom in nine of ten, but about one magnetic run in fifty ended in another state."}, "notes": ["A learned potential took the relaxation's first steps, and DFT finished it. No distortion of lower symmetry was looked for, except any that an order of spins or orbitals brings, so the crystal may be unstable against one.", "The values with spin–orbit coupling rest on a further run, with no atom moved and the spins started along c. All the others leave it out.", "The hull is built from a list of measured and predicted phases of these elements, in the same method. Most of those were relaxed by a learned potential and then loosely by DFT, which in a few left the potential's cell as it was.", "In our tests the cohesive energies of 22 transition metals missed by 0.4 eV per atom on average, and a compound carries its elements' errors in proportion.", "The states at the Fermi level are averaged over about 0.1 eV.", "The formation energy is relative to hcp Y (ferromagnetic in r²SCAN, unlike the real metal; the moments lower that metal by about 40 meV per Y atom), bcc Ta and ferromagnetic bcc Fe.", "Our list of phases has no other structure of this formula, so none was compared.", "r²SCAN puts the magnetic metals Cr, Fe and Co too low in energy beside many of their compounds, so one that has been made can seem unstable, most of all where that element is among its competing phases. In our tests, the formation energies of CoSb, Co₂P, Zr₂Co, HfCo₂, FeGe, FeSi and Cr₃Si lay about 0.1 to 0.2 eV per atom above measured ones, but those of Pt's alloys with Cr or Fe (CrPt₃, FePt, FePt₃ and Fe₃Pt) lay about as far below.", "r²SCAN can give a metal moments that are too large, or that the real one lacks, and can choose the wrong order."], "structure": {"cell": {"a": 3.265, "c": 6.652}, "sites": [["Y", "1a", 0, 0, 0], ["Ta", "1b", 0, 0, 0.5], ["Fe", "2h", 0.5, 0.5, 0.3104]], "relaxed_in": "r²SCAN", "before_relaxation": {"source": "a calculated one from the Alexandria database", "space_group": "P4/mmm", "cell": {"a": 3.122, "c": 6.65}, "sites": [["Y", "1a", 0, 0, 0], ["Ta", "1b", 0, 0, 0.5], ["Fe", "2h", 0.5, 0.5, 0.2888]]}}, "values": {"formation_energy_eV_per_atom": 0.151, "energy_above_hull_meV_per_atom": 213, "cohesive_energy_eV_per_atom": 5.2, "band_gap_eV": 0.0, "states_at_fermi_level_per_eV_per_atom": 0.88, "unenhanced_sommerfeld_coefficient_mJ_per_K2_per_mol_of_atoms": 2.07, "density_g_per_cm3": 8.94, "volume_Å3_per_atom": 17.73, "magnetic_order": "ferromagnetic", "kind_of_order_is_decided_in_this_method": true, "net_moment_μB_per_formula_unit": 3.66, "formation_energy_with_spin_orbit_eV_per_atom": 0.146, "band_gap_with_spin_orbit_eV": 0.0, "states_at_fermi_level_with_spin_orbit_per_eV_per_atom": 0.84, "dimensions_of_bonding": 3, "is_polar": false, "nearest_neighbours_Å": {"Fe–Fe": 2.52, "Ta–Fe": 2.63, "Y–Fe": 3.1}, "neighbours": {"Y": "8 Fe at 3.10 Å, 4 Y at 3.26 Å and 2 Ta at 3.33 Å", "Ta": "8 Fe at 2.63 Å, 4 Ta at 3.26 Å and 2 Y at 3.33 Å", "Fe": "5 Fe (1 at 2.52 and 4 at 3.26 Å), 4 Ta at 2.63 Å and 4 Y at 3.10 Å"}, "lowest_mixture_of_other_formulas": [{"formula": "TaFe2", "space_group": "P6_3/mmc", "share_of_atoms": 0.75, "formation_energy_eV_per_atom": -0.083, "structure_is_from": "the Materials Project"}, {"formula": "Y", "share_of_atoms": 0.25}], "energy_above_that_mixture_meV_per_atom": 213}, "run_times": {"relaxation_and_ground_state": ["The learned potential PET-OMat, first guess at the structure, which DFT may not use (4 atoms): 11 s on 4 vCPUs (AMD EPYC).", "r²SCAN single point, 2 runs (4 atoms, spin-polarised): 11 s (144 k-points) and 23 s (576 k-points, light settings) on 4 vCPUs (Intel Xeon).", "r²SCAN relaxation, 2 runs (4 atoms, 8 steps): 14 s (512 k-points) and 41 s (576 k-points, spin-polarised) on 4 vCPUs (Intel Xeon).", "r²SCAN relaxation, 4 runs (spin-polarised): from 16 s (8 atoms, 256 k-points, 7 steps) to 22 s (8 atoms, 256 k-points, 6 steps) on 16 vCPUs (Intel Xeon), summing to 78 s.", "r²SCAN single point, 15 runs: from 8 s (4 atoms, 576 k-points, light settings) to 34 s (8 atoms, 676 k-points, spin-polarised) on 4 vCPUs (Intel Xeon), summing to 4.8 min.", "r²SCAN single point (16 atoms, 192 k-points, spin-polarised, light settings): 18 s on 16 vCPUs (Intel Xeon).", "r²SCAN single point with band energies (4 atoms, 2,744 k-points, bands at 269 k-points, spin-polarised): 23 s on 16 vCPUs (Intel Xeon).", "r²SCAN single point with density of states (4 atoms, 2,000 k-points, spin-polarised): 30 s on 4 vCPUs (Intel Xeon).", "r²SCAN+SOC single point with density of states (4 atoms, 2,000 k-points): 25 s on 16 vCPUs (Intel Xeon).", "Together these used 66 vCPU-minutes."]}}